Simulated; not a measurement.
{"formula": "Sr2Mn2OSe2F2", "space_group": "I4/mmm", "property": "orbital make-up of the electronic states", "method": {"name": "r²SCAN, with Löwdin's projections of the states", "program": "our DFT code", "known_error": "In our tests on 61 crystals, our DFT code and VASP agreed within 0.05 eV on a centre and 1 point on a share nine times in ten, but another choice of orbitals often changes a share by 10 to 60% of itself, and typically moves a centre by 0.1 eV, or by 0.3 for an early metal's d and 0.7 for a metal's p."}, "notes": ["Our DFT code projects the states on free atoms' orbitals, made orthogonal by Löwdin's method, and our own script averages over energy, so counts and shares are approximate.", "A shell's centre is the mean energy of the middle 80% of its filled states, over all its element's atoms, and its marks are the means around their 10% and 90% points. Its count includes its share of the bonds, so a formally empty shell has one too.", "What a shell has below the lowest energy that is counted, as in the 2s bands of N, O and F, is left out, so its count can be short.", "Energies are from the valence-band top, and states are counted down to −12 eV. A shell may have gaps between its marks, so its centre is a mean and needn't be a level. Weight in a distant band can pull a mark far out, and the centre too.", "The shares of the highest filled and the lowest empty state are means over any states that are degenerate with them. Those within 0.3 eV can differ, since a flatter band nearby can outweigh that state.", "The rest of the states lies in shells that aren't named, such as most elements' outer s, or in no orbital, as between the atoms. Most metals' empty p shells aren't projected on, so their neighbours' counts and shares take in part of that weight.", "The empty d shell of Sr is projected on for the shares, and not for the counts.", "The d shell of Sr is wide enough to take in part of the neighbours' states, so its weight in the filled states can be too high.", "These states are calculated without spin–orbit coupling, which would split Se 4p.", "The remaining notes are on the crystal's structure and ground state.", "r²SCAN can choose the wrong magnetic order, or give one to a crystal that really has none."], "caution": "The crystal's structure or ground state is in some doubt; see the notes after the results.", "structure": {"cell": {"a": 4.128, "c": 18.972}, "sites": [["Sr", "4e", 0, 0, 0.1767], ["Mn", "4c", 0, 0.5, 0], ["O", "2a", 0, 0, 0], ["Se", "4e", 0, 0, 0.4002], ["F", "4d", 0, 0.5, 0.25]], "relaxed_in": "r²SCAN", "starting_structure": "a calculated one from the Materials Cloud three-dimensional crystals database, as copied in the data set Massive Atomic Diversity"}, "values": {"filled_shells": {"Mn 3d": {"electrons_per_atom": 5.3, "centre_eV": -3.17, "lower_mark_eV": -5.2, "upper_mark_eV": -1.2}, "O 2p": {"electrons_per_atom": 5.2, "centre_eV": -4.8, "lower_mark_eV": -6.6, "upper_mark_eV": -1.8}, "Se 4p": {"electrons_per_atom": 5.2, "centre_eV": -3.0, "lower_mark_eV": -4.9, "upper_mark_eV": -1.2}, "F 2p": {"electrons_per_atom": 5.8, "centre_eV": -5.96, "lower_mark_eV": -6.5, "upper_mark_eV": -5.4}}, "shares_within_0.3_eV_of_the_valence_band_top_percent": {"Mn 3d": 43, "Se 4p": 28, "O 2p": 17, "Sr 4d": 5, "the rest": 7}, "shares_within_0.3_eV_of_the_conduction_band_bottom_percent": {"Mn 3d": 74, "Sr 4d": 10, "Se 4p": 2, "the rest": 14}, "shares_of_the_highest_filled_state_percent": {"Mn 3d": 40, "Se 4p": 29, "O 2p": 18, "Sr 4d": 6, "F 2p": 1, "the rest": 6}, "shares_of_the_lowest_empty_state_percent": {"Mn 3d": 65, "Sr 4d": 14, "Se 4p": 1, "the rest": 19}}, "ground_state": {"method": "r²SCAN", "program": "our DFT code", "energy_above_hull_meV_per_atom": 0, "magnetic_order": "antiferromagnetic"}, "notes_on_the_results": {"notes": ["The remaining notes are on the crystal's structure and ground state.", "Without a U, the gap in r²SCAN of a compound with moments on an open d shell can be several times too narrow."]}, "run_times": {"this_property": ["Our DFT code, r²SCAN single point with density of states, 2 runs (9 atoms, 6×6×6 k-mesh, 14×14×14 k-mesh for the density of states, spin-polarised): 41 to 42 s each on 16 vCPUs (AMD EPYC).", "Of these, the runs added for the analysis of the shells (methods run: r²SCAN) used 11 vCPU-minutes.", "Of these, the runs added for the analysis of the band edges (methods run: r²SCAN) used 11 vCPU-minutes.", "A calculation may also rest on runs that weren't added for it."]}}